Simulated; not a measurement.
{"formula": "C12H16N6Zn", "space_group": "Fddd", "property": "relaxed structure and formation energy", "method": {"name": "r²SCAN+rVV10", "program": "dft", "known_error": "On molecular and organic crystals with hydrogen in our tests, none with a Hubbard U, it put 14 formation energies 0.1 eV per atom below their measured enthalpies, and made volumes 5% too small, on average. Its competing phases and elements may have used any of our builds. Put on one zero, their energies agreed within 0.13 meV per atom in nine of ten, but about one magnetic run in fifty ended in another state."}, "notes": ["The hull is built from a list of measured and predicted phases of these elements, in the same method. Most of those were relaxed by a learned potential and then loosely by DFT, which in a few left the potential's cell as it was.", "The formation energy leaves out zero-point energy, which matters with so much hydrogen, and in our tests those of compounds rich in N–H bonds lay 0.06 to 0.19 eV per atom below their measured enthalpies.", "The cohesive energy is relative to free atoms, and not to free molecules.", "An organic compound can lie far above the hull and still keep, since its bonds change only over high barriers.", "The groups are judged by their atoms' distances, and leave out bonds to metals.", "A label such as C1 counts that element's sites, in the structure's order.", "The formation energy is relative to hcp Zn, graphite, N₂ molecules and H₂ molecules.", "Our list of phases has no other structure of this formula, so none was compared.", "In a crystal of molecules, the gap in r²SCAN+rVV10 was typically 35 to 45% narrower than by G₀W₀ in our tests."], "values": {"formation_energy_eV_per_atom": -0.094, "energy_above_hull_meV_per_atom": 150, "cohesive_energy_eV_per_atom": 4.67, "band_gap_eV": 3.25, "gap_is_direct": false, "least_direct_gap_eV": 3.26, "density_g_per_cm3": 1.61, "volume_Å3_per_atom": 9.11, "magnetic_order": "none", "covalent_groups_of_non_metals_per_formula_unit": {"C6H8N3": 2}, "dimensions_of_bonding": 0, "is_polar": false, "nearest_neighbours_Å": {"N–H": 1.02, "C–H": 1.09, "C–N": 1.17, "C–C": 1.4, "Zn–N": 1.97}, "neighbours": {"Zn": "4 N at 1.97 Å [ZnN₄, with angles of 93, 104 and 134°]", "C1": "3 C (1 at 1.40 and 2 at 1.43 Å)", "C2": "1 N at 1.17 Å and 1 C at 1.40 Å (N–C–C 180°)", "C3": "3 H at 1.09 Å and 1 C at 1.50 Å", "C4": "1 N at 1.31 Å and 2 C at 1.43 and 1.50 Å", "N1": "1 C at 1.17 Å", "N2": "1 H at 1.02 Å, 1 C at 1.31 Å and 1 Zn at 1.97 Å (C–N–Zn 127°)", "H1": "1 N at 1.02 Å, facing 1 N at 2.12 Å (N–H···N 172°)", "H2, H3 and H4": "1 C at 1.09 Å"}, "lowest_mixture_of_other_formulas": [{"formula": "NH3", "space_group": "P2_13", "share_of_atoms": 0.457, "formation_energy_eV_per_atom": -0.365, "structure_is_from": "the Materials Project"}, {"formula": "C", "share_of_atoms": 0.343}, {"formula": "Zn(NH2)2", "space_group": "I4_1/acd", "share_of_atoms": 0.2, "formation_energy_eV_per_atom": -0.384, "structure_is_from": "the Materials Project"}], "energy_above_that_mixture_meV_per_atom": 150}, "structure": {"origin_choice": 2, "cell": {"a": 7.293, "b": 16.014, "c": 21.84}, "sites": [["Zn", "8a", 0.125, 0.125, 0.125], ["C", "16g", 0.125, 0.125, 0.2757], ["C", "16g", 0.125, 0.125, 0.3399], ["C", "32h", 0.0367, 0.0123, 0.7133], ["C", "32h", 0.0374, 0.0557, 0.2464], ["N", "16g", 0.125, 0.125, 0.3933], ["N", "32h", 0.0203, 0.0495, 0.187], ["H", "32h", 0.0383, 0.2443, 0.4246], ["H", "32h", 0.0744, 0.2923, 0.9379], ["H", "32h", 0.1064, 0.0593, 0.7407], ["H", "32h", 0.1325, 0.2635, 0.5701]], "relaxed_in": "r²SCAN+rVV10", "before_relaxation": {"source": "a measured one from the Crystallography Open Database", "space_group": "Fddd", "origin_choice": 2, "cell": {"a": 7.693, "b": 16.021, "c": 22.102}, "sites": [["Zn", "8a", 0.125, 0.125, 0.125], ["C", "16g", 0.125, 0.125, 0.2744], ["C", "16g", 0.125, 0.125, 0.3386], ["C", "32h", 0.0328, 0.0116, 0.7145], ["C", "32h", 0.0397, 0.0564, 0.2454], ["N", "16g", 0.125, 0.125, 0.3909], ["N", "32h", 0.0225, 0.0504, 0.1868], ["H", "32h", 0.02, 0.2573, 0.4255], ["H", "32h", 0.0619, 0.2873, 0.9414], ["H", "32h", 0.0894, 0.0541, 0.7395], ["H", "32h", 0.1179, 0.2625, 0.5635]]}}, "measured": ["Measured at 150 K: a = 7.693 Å, b = 16.021 Å and c = 22.102 Å (Chem.Commun., 2010; COD 7105705). The relaxed volume is 6.4% smaller. In the measured cell, the relaxed fractional coordinates put every atom but H within 0.06 Å of its measured place, and every H within 0.26 Å. A measured place of H is often rough, above all where it was found with X-rays, which hardly see H and put it too near the atom that it is bonded to."], "notes_on_the_results": {"notes": ["DFT reaches this structure both by itself and after a learned potential has taken the relaxation's first steps. No distortion of lower symmetry was looked for, except any that an order of spins or orbitals brings, so the crystal may be unstable against one.", "Its volume ends 6% smaller than in the measured structure from which it began. The calculation leaves out thermal and zero-point expansion.", "The strongest bonds, judged by their lengths, form separate ZnC₁₂N₆H₁₆ groups, and the shortest contact between those is H–H at 2.12 Å. Between atoms other than H it is N–N at 3.14 Å.", "No moments survive from a start with parallel spins.", "The band gap is indirect, from a point near k = (0.61, 0, 0) to a point near k = (0.2, 1, 1). At their nearest, the two edges' k-points lie 0.16 Å⁻¹ apart. The least direct gap lies at a point near k = (0.28, 1, 1). Here k is in the reciprocal axes of the conventional cell."]}, "run_times": {"relaxation_and_ground_state": ["The learned potential PET-MAD, first guess at the structure, which DFT may not use (70 atoms): 26 s on 4 vCPUs (AMD EPYC).", "r²SCAN+rVV10 single point, 2 runs (70 atoms, 12 k-points, spin-polarised): 8 to 14 s each on 16 vCPUs.", "r²SCAN+rVV10 relaxation, 4 runs (70 atoms): from 10 s (75 k-points, 2 steps) to 42 s (12 k-points, 12 steps) on 16 vCPUs, summing to 87 s.", "r²SCAN+rVV10 single point with band energies, 2 runs (70 atoms, 24 k-points): 12 s (bands at 24 k-points) and 26 s (bands at 45 k-points) on 16 vCPUs.", "Together these used 41 vCPU-minutes."]}}